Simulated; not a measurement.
{"material": "VCoSi on ZnTe(001)", "family": "metallic compounds on III–V and II–VI semiconductors", "design": {"semiconductor": "ZnTe", "face": "(001)", "contact": "VCoSi"}, "name": "VCoSi on ZnTe(001)", "semiconductor": "ZnTe", "semiconductor_face": "(001)", "contact": "VCoSi", "contact_structure": "relaxed from COD 8102916", "contact_space_group": "Pnma", "spin": "none, so any magnetic order is left out", "terminating_element": null, "segregated_element": null, "method": "Periodic cells of alternating semiconductor and contact, each with two interfaces and its own orientation of the contact, which takes the strain. The learned potential PET-MAD chose each cell's endings and arrangement. Our DFT code then relaxed all but the semiconductor's middle in r²SCAN (PAW, 480 eV). A barrier joins r²SCAN's Fermi level to the bulk's HSE06 band edges through the electrostatic potential in that middle, with spin–orbit coupling in the valence edge. It and the interface energy are means of the cell's two interfaces. The interface energy is against the bulk semiconductor and the strained contact, whose strain energy is the learned potential's, at the chemical potentials given, which are in the middle of any range that is left free, and against the pure element for any added atoms. That with no reservoir has each cell at the potentials that favour it least, of those that the two crystals allow. A relaxation has settled once its forces are under 0.12 eV/Å and the next step promises under 0.03 eV, or once they are under 0.35 eV/Å and two steps have gained under 0.03 eV.", "check_against_measurements": {"summary": "This method failed its comparison with measurements on such contacts. Against 47 published barriers of cleanly laid contacts on III–V crystals, nearly all pure metals and two on an antimony-covered face, it was 0.30 eV off (root mean square), and 0.19 eV too low on average. The difference between two contacts on one crystal was 0.22 eV off, which is worse than the 0.17 eV of predicting none, though the difference between two semiconductors under one metal did beat that. These compounds, the ordered alloys and interface energies are unchecked. So these values are this method's, and aren't known to be a real contact's.", "properties": {}}, "notes": ["every interface is clean and at 0 K; the search lets the outer 3 to 4 Å of each crystal mix, which for a reactive metal can take up most or all of the contact, as that may be only 11 Å thick", "the search is short and can miss the lowest arrangement, and the barriers have no image lowering or band bending", "the k-mesh is shifted to leave out the zone's centre, so states at a band's very edge aren't sampled; a negative barrier means that the Fermi level lies in the band, and its size is rough", "VASP supplied the band edges' small steps from the k-mesh to the true extrema, and the spin–orbit shift", "the comparison with measurements above has no II–VI crystal; in a separate one, electron barriers on ZnS, ZnTe and CdTe were nearly 0.4 eV too low"], "caution": "Some of these results are doubtful; see the notes after them.", "electron_barrier_eV": 1.24, "hole_barrier_eV": 0.72, "hse06_band_gap_eV": 1.96, "interface_energy_J_per_m2": 1.96, "interface_energy_with_no_reservoir_J_per_m2": 2.42, "values_are": "means over the cells", "cells_without_a_result": 0, "barrier_standard_error_eV": 0.15, "barrier_standard_error_is": "from the difference between a cell's two interfaces", "chemical_potentials_against_the_elements_eV": {"Zn": -0.57, "Te": -0.57, "V": -0.55, "Co": -0.55, "Si": -0.55}, "cells": [{"contact_face": "(110)", "contact_strains_percent": [1.0, -0.8], "area_angstrom2": 93.5, "formula": "Co35Si34Te46V36Zn39", "electron_barrier_eV": 1.4, "hole_barrier_eV": 0.56, "interface_energy_J_per_m2": 2.01, "rough_electron_barriers_at_the_semiconductors_upper_and_lower_faces_from_the_field_in_its_middle_eV": [1.34, 1.45], "k_mesh": [4, 4, 1], "largest_force_eV_per_angstrom": 0.065, "relaxation_settled": true, "thickest_mixed_layer_angstrom": 0.0, "contact_atoms": 105, "contact_atoms_over_3.6_angstrom_from_the_semiconductors": 73, "structure_from_the_learned_potential": {"lattice_angstrom": [[4.324, 8.647, 0.0], [-8.647, 4.324, 0.0], [-2.86, 1.975, 40.441]], "species": ["V", "V", "V", "V", "Co", "Co", "Si", "Si", "Si", "Si", "Co", "Co", "V", "V", "V", "V", "Co", "Co", "Si", "Si", "Si", "Co", "Co", "Si", "V", "V", "V", "V", "Co", "Te", "Te", "Te", "Te", "Te", "Zn", "Te", "Zn", "Zn", "Zn", "Zn", "Te", "Te", "Te", "Te", "Te", "Zn", "Zn", "Zn", "Zn", "Zn", "Te", "Te", "Te", "Te", "Te", "Zn", "Zn", "Zn", "Zn", "Zn", "Te", "Te", "Te", "Te", "Te", "Zn", "Zn", "Zn", "Zn", "Zn", "Te", "Te", "Te", "Te", "Te", "Zn", "Zn", "Zn", "Zn", "Zn", "Te", "Te", "Te", "Te", "Te", "Zn", "Zn", "Zn", "Zn", "Zn", "Te", "Te", "Te", "Te", "Te", "Zn", "Zn", "Zn", "Zn", "Zn", "Te", "Te", "Te", "Te", "Te", "Zn", "Zn", "Zn", "Zn", "Te", "Te", "Te", "Te", "Te", "Si", "Si", "Co", "Co", "V", "V", "V", "V", "Co", "Co", "Si", "Si", "Si", "Si", "Co", "Co", "V", "V", "V", "V", "Co", "Co", "Si", "Si", "Si", "Si", "Co", "Co", "V", "V", "V", "V", "Co", "Co", "Si", "Si", "Si", "Si", "Co", "Co", "V", "V", "V", "V", "Co", "Co", "Si", "Si", "Si", "Si", "Co", "Co", "V", "V", "V", "V", "Co", "Co", "Si", "Si", "Si", "Si", "Co", "Co", "V", "V", "V", "V", "Co", "Co", "Si", "Si", "Si", "Si", "Co", "Co"], "cartesian_positions_angstrom": [[0.589, 1.882, -17.704], [-1.598, 8.363, -17.576], [2.714, 6.43, -17.482], [-3.806, 4.293, -17.462], [-1.505, 5.691, -17.155], [-3.65, 12.163, -17.14], [-5.599, 8.366, -16.926], [-3.441, 1.913, -16.923], [0.346, 6.927, -16.837], [-6.169, 4.798, -16.755], [-1.573, 3.188, -16.514], [-3.748, 9.67, -16.443], [0.743, 4.577, -16.126], [-1.437, 11.087, -16.108], [2.727, 9.082, -16.065], [-3.685, 7.009, -16.021], [0.062, 8.858, -15.71], [-6.347, 6.716, -15.6], [-4.612, 11.429, -15.296], [0.043, 2.234, -15.296], [-2.506, 4.969, -15.308], [1.732, 6.979, -15.139], [-4.735, 4.854, -15.062], [-2.177, 8.838, -15.051], [-0.921, 6.751, -14.695], [-5.34, 9.169, -14.687], [-3.036, 2.649, -14.659], [-7.416, 4.556, -14.582], [-0.972, 3.832, -14.157], [1.249, 8.856, -13.546], [0.954, 5.24, -13.438], [-4.999, 6.806, -13.439], [-5.35, 3.103, -13.413], [-4.512, 11.058, -12.715], [-2.35, 5.033, -12.643], [-0.085, 1.972, -12.576], [-2.444, 9.578, -12.592], [-1.392, 7.319, -12.224], [-6.588, 6.531, -10.986], [-1.875, 1.985, -10.607], [-2.097, 8.634, -10.047], [2.209, 4.539, -9.996], [-6.498, 4.184, -9.971], [-2.241, 4.423, -9.992], [2.152, 8.306, -9.805], [-4.369, 8.622, -8.454], [0.092, 4.37, -8.445], [-8.599, 4.304, -8.373], [-4.439, 4.358, -8.399], [0.037, 8.682, -8.37], [-0.003, 10.839, -6.872], [-4.312, 6.503, -6.878], [-4.294, 10.766, -6.865], [-0.008, 2.195, -6.901], [-0.029, 6.492, -6.866], [2.162, 6.486, -5.35], [-2.162, 2.162, -5.35], [-2.162, 6.486, -5.35], [-2.162, 10.809, -5.35], [-6.486, 6.486, -5.35], [2.162, 8.647, -3.822], [-2.162, 4.324, -3.822], [-2.162, 8.647, -3.822], [-6.486, 4.324, -3.822], [-6.486, 8.647, -3.822], [-4.324, 8.647, -2.293], [0.0, 0.0, -2.293], [0.0, 4.324, -2.293], [0.0, 8.647, -2.293], [-4.324, 4.324, -2.293], [-4.324, 10.809, -0.764], [0.0, 2.162, -0.764], [0.0, 6.486, -0.764], [0.0, 10.809, -0.764], [-4.324, 6.486, -0.764], [-2.162, 6.486, 0.764], [-2.162, 10.809, 0.764], [-6.486, 6.486, 0.764], [2.162, 6.486, 0.764], [-2.162, 2.162, 0.764], [-2.162, 8.647, 2.293], [-6.486, 4.324, 2.293], [-6.486, 8.647, 2.293], [2.162, 8.647, 2.293], [-2.162, 4.324, 2.293], [0.0, 4.324, 3.822], [0.0, 8.647, 3.822], [-4.324, 4.324, 3.822], [-4.324, 8.647, 3.822], [-8.647, 4.324, 3.822], [0.0, 6.486, 5.35], [0.0, 10.809, 5.35], [-4.324, 6.486, 5.35], [-4.324, 10.809, 5.35], [0.0, 2.162, 5.35], [-6.481, 6.387, 6.902], [2.167, 6.472, 6.849], [-2.168, 2.276, 6.885], [-2.163, 6.325, 6.841], [-2.163, 10.97, 6.881], [-2.103, 8.626, 8.216], [-2.347, 4.325, 8.467], [2.103, 8.636, 8.411], [2.142, 4.323, 8.439], [-6.327, 4.346, 8.568], [0.04, 0.381, 9.639], [-0.135, 4.404, 9.803], [-4.249, 8.821, 9.668], [-0.062, 8.21, 9.826], [-0.277, 2.317, 11.382], [-0.64, 6.356, 11.512], [-3.147, 10.251, 11.557], [-5.352, 7.079, 12.496], [0.924, 9.467, 12.578], [-2.776, 4.665, 13.177], [-4.961, 11.106, 13.222], [-1.488, 9.25, 13.296], [1.001, 2.551, 13.458], [-1.665, 2.577, 13.723], [-3.903, 8.941, 13.9], [0.368, 7.001, 13.965], [-6.139, 4.959, 14.154], [2.545, 8.374, 14.169], [-3.853, 6.224, 14.282], [0.605, 4.597, 14.33], [-1.551, 11.182, 14.392], [-2.005, 7.451, 14.506], [0.054, 0.916, 14.542], [2.449, 5.913, 14.861], [-4.012, 3.781, 14.896], [0.365, 9.73, 15.297], [-6.046, 7.584, 15.304], [-1.647, 5.128, 15.363], [-3.827, 11.624, 15.381], [-0.105, 2.938, 15.693], [-2.277, 9.457, 15.697], [1.54, 7.648, 16.035], [-4.898, 5.497, 16.117], [-2.365, 2.845, 16.094], [-4.542, 9.371, 16.169], [-7.186, 5.346, 16.366], [-0.708, 7.522, 16.356], [-3.336, 7.289, 16.733], [-1.208, 0.769, 16.751], [-5.639, 3.155, 16.864], [0.848, 5.312, 16.824], [-3.286, 4.543, 17.279], [3.154, 6.738, 17.268], [1.267, 2.956, 17.484], [-0.904, 9.446, 17.489], [-1.463, 5.865, 17.656], [-3.637, 12.351, 17.672], [-5.566, 8.54, 17.92], [-3.396, 2.054, 17.893], [-3.227, 9.972, 18.248], [-1.073, 3.476, 18.21], [-5.485, 5.873, 18.455], [1.002, 8.041, 18.42], [-1.679, 7.79, 18.763], [0.476, 1.311, 18.777], [-4.415, 3.714, 19.02], [2.067, 5.884, 19.018], [-3.91, 7.695, 19.136], [-1.75, 1.216, 19.142], [-6.63, 3.656, 19.43], [-0.139, 5.816, 19.413], [-2.853, 5.533, 19.758], [3.623, 7.705, 19.76], [-0.784, 10.117, 19.906], [1.394, 3.628, 19.907], [-2.77, 2.867, 20.258], [-4.937, 9.357, 20.271], [-6.818, 5.603, 20.56], [-0.323, 7.761, 20.543], [-0.94, 4.132, 20.622], [-3.134, 10.634, 20.66], [-4.983, 6.867, 20.916], [1.51, 9.018, 20.916], [-2.668, 8.269, 21.237], [-0.513, 1.77, 21.288], [-4.903, 4.191, 21.421], [1.572, 6.341, 21.421], [-1.132, 6.075, 21.754], [-7.634, 3.932, 21.77], [-3.826, 2.027, 22.025], [-5.999, 8.524, 22.04], [-3.348, 6.011, 22.156], [3.124, 8.142, 22.183], [-1.744, 10.607, 22.397], [0.409, 4.095, 22.409]]}, "structure_relaxed_in_r2scan": {"lattice_angstrom": [[4.324, 8.647, 0.0], [-8.647, 4.324, 0.0], [-2.843, 1.919, 40.487]], "species": ["V", "V", "V", "V", "Co", "Co", "Si", "Si", "Si", "Si", "Co", "Co", "V", "V", "V", "V", "Co", "Co", "Si", "Si", "Si", "Co", "Co", "Si", "V", "V", "V", "V", "Co", "Te", "Te", "Te", "Te", "Te", "Zn", "Te", "Zn", "Zn", "Zn", "Zn", "Te", "Te", "Te", "Te", "Te", "Zn", "Zn", "Zn", "Zn", "Zn", "Te", "Te", "Te", "Te", "Te", "Zn", "Zn", "Zn", "Zn", "Zn", "Te", "Te", "Te", "Te", "Te", "Zn", "Zn", "Zn", "Zn", "Zn", "Te", "Te", "Te", "Te", "Te", "Zn", "Zn", "Zn", "Zn", "Zn", "Te", "Te", "Te", "Te", "Te", "Zn", "Zn", "Zn", "Zn", "Zn", "Te", "Te", "Te", "Te", "Te", "Zn", "Zn", "Zn", "Zn", "Zn", "Te", "Te", "Te", "Te", "Te", "Zn", "Zn", "Zn", "Zn", "Te", "Te", "Te", "Te", "Te", "Si", "Si", "Co", "Co", "V", "V", "V", "V", "Co", "Co", "Si", "Si", "Si", "Si", "Co", "Co", "V", "V", "V", "V", "Co", "Co", "Si", "Si", "Si", "Si", "Co", "Co", "V", "V", "V", "V", "Co", "Co", "Si", "Si", "Si", "Si", "Co", "Co", "V", "V", "V", "V", "Co", "Co", "Si", "Si", "Si", "Si", "Co", "Co", "V", "V", "V", "V", "Co", "Co", "Si", "Si", "Si", "Si", "Co", "Co", "V", "V", "V", "V", "Co", "Co", "Si", "Si", "Si", "Si", "Co", "Co"], "cartesian_positions_angstrom": [[0.589, 1.965, -17.729], [-1.588, 8.446, -17.671], [2.682, 6.519, -17.507], [-3.813, 4.362, -17.491], [-1.527, 5.754, -17.168], [-3.686, 12.21, -17.136], [-5.643, 8.444, -16.992], [-3.447, 1.963, -17.014], [0.302, 7.013, -16.824], [-6.184, 4.878, -16.833], [-1.624, 3.255, -16.509], [-3.809, 9.718, -16.474], [0.701, 4.681, -16.106], [-1.406, 11.217, -16.168], [2.742, 9.169, -16.037], [-3.693, 7.112, -16.042], [0.109, 8.957, -15.733], [-6.364, 6.799, -15.658], [-4.684, 11.456, -15.279], [0.035, 2.365, -15.321], [-2.529, 5.052, -15.311], [1.668, 7.043, -15.103], [-4.794, 4.932, -15.093], [-2.118, 8.982, -15.25], [-1.023, 6.924, -14.647], [-5.528, 9.226, -14.751], [-3.246, 2.74, -14.784], [-7.469, 4.67, -14.725], [-1.005, 3.897, -14.147], [1.336, 9.018, -13.593], [0.811, 5.374, -13.373], [-4.999, 6.9, -13.529], [-5.544, 3.164, -13.498], [-4.383, 10.662, -12.748], [-2.813, 4.363, -12.69], [0.004, 1.954, -12.618], [-2.418, 8.818, -12.794], [-1.6, 6.578, -11.924], [-6.612, 6.524, -10.915], [-1.797, 2.027, -10.658], [-2.061, 8.55, -10.066], [2.263, 4.532, -9.954], [-6.473, 4.152, -9.969], [-2.196, 4.468, -9.973], [2.191, 8.341, -9.859], [-4.258, 8.612, -8.464], [0.219, 4.345, -8.353], [-8.595, 4.279, -8.39], [-4.456, 4.361, -8.368], [0.072, 8.657, -8.408], [0.006, 10.815, -6.886], [-4.311, 6.503, -6.865], [-4.289, 10.764, -6.864], [-0.003, 2.158, -6.893], [-0.016, 6.497, -6.858], [2.162, 6.486, -5.35], [-2.162, 2.162, -5.35], [-2.162, 6.486, -5.35], [-2.162, 10.809, -5.35], [-6.486, 6.486, -5.35], [2.162, 8.647, -3.822], [-2.162, 4.324, -3.822], [-2.162, 8.647, -3.822], [-6.486, 4.324, -3.822], [-6.486, 8.647, -3.822], [-4.324, 8.647, -2.293], [0.0, 0.0, -2.293], [0.0, 4.324, -2.293], [0.0, 8.647, -2.293], [-4.324, 4.324, -2.293], [-4.324, 10.809, -0.764], [0.0, 2.162, -0.764], [0.0, 6.486, -0.764], [0.0, 10.809, -0.764], [-4.324, 6.486, -0.764], [-2.162, 6.486, 0.764], [-2.162, 10.809, 0.764], [-6.486, 6.486, 0.764], [2.162, 6.486, 0.764], [-2.162, 2.162, 0.764], [-2.162, 8.647, 2.293], [-6.486, 4.324, 2.293], [-6.486, 8.647, 2.293], [2.162, 8.647, 2.293], [-2.162, 4.324, 2.293], [0.0, 4.324, 3.822], [0.0, 8.647, 3.822], [-4.324, 4.324, 3.822], [-4.324, 8.647, 3.822], [-8.647, 4.324, 3.822], [0.0, 6.486, 5.35], [0.0, 10.809, 5.35], [-4.324, 6.486, 5.35], [-4.324, 10.809, 5.35], [0.0, 2.162, 5.35], [-6.484, 6.376, 6.906], [2.17, 6.481, 6.848], [-2.163, 2.292, 6.885], [-2.163, 6.308, 6.832], [-2.167, 10.995, 6.879], [-2.108, 8.629, 8.176], [-2.358, 4.332, 8.472], [2.123, 8.644, 8.414], [2.138, 4.336, 8.431], [-6.325, 4.349, 8.579], [0.047, 0.42, 9.658], [-0.136, 4.487, 9.799], [-4.24, 8.856, 9.625], [-0.069, 8.188, 9.754], [-0.274, 2.391, 11.368], [-0.715, 6.434, 11.517], [-3.174, 10.236, 11.565], [-5.377, 7.083, 12.547], [0.959, 9.521, 12.62], [-2.799, 4.628, 13.191], [-4.934, 11.152, 13.264], [-1.459, 9.216, 13.284], [0.972, 2.565, 13.482], [-1.611, 2.603, 13.695], [-3.892, 8.953, 13.904], [0.374, 7.005, 13.975], [-6.149, 4.912, 14.153], [2.525, 8.38, 14.216], [-3.867, 6.215, 14.303], [0.614, 4.618, 14.33], [-1.528, 11.16, 14.392], [-2.001, 7.441, 14.528], [0.062, 0.905, 14.56], [2.494, 5.901, 14.871], [-4.005, 3.77, 14.915], [0.35, 9.685, 15.301], [-6.074, 7.572, 15.301], [-1.661, 5.103, 15.347], [-3.807, 11.609, 15.378], [-0.087, 2.958, 15.707], [-2.254, 9.454, 15.687], [1.544, 7.616, 16.065], [-4.899, 5.472, 16.135], [-2.356, 2.817, 16.093], [-4.525, 9.343, 16.182], [-7.171, 5.336, 16.378], [-0.703, 7.509, 16.38], [-3.317, 7.267, 16.754], [-1.183, 0.756, 16.766], [-5.635, 3.137, 16.897], [0.856, 5.294, 16.856], [-3.284, 4.526, 17.286], [3.165, 6.712, 17.275], [1.274, 2.942, 17.505], [-0.898, 9.43, 17.507], [-1.459, 5.837, 17.658], [-3.634, 12.331, 17.678], [-5.557, 8.534, 17.934], [-3.386, 2.047, 17.906], [-3.221, 9.955, 18.257], [-1.072, 3.461, 18.225], [-5.481, 5.863, 18.475], [1.004, 8.035, 18.444], [-1.679, 7.77, 18.769], [0.48, 1.294, 18.777], [-4.396, 3.714, 19.033], [2.076, 5.881, 19.029], [-3.909, 7.683, 19.161], [-1.754, 1.199, 19.159], [-6.619, 3.657, 19.436], [-0.139, 5.817, 19.43], [-2.841, 5.534, 19.778], [3.635, 7.697, 19.782], [-0.756, 10.117, 19.929], [1.408, 3.627, 19.927], [-2.764, 2.859, 20.279], [-4.931, 9.353, 20.278], [-6.827, 5.602, 20.573], [-0.339, 7.764, 20.56], [-0.929, 4.126, 20.637], [-3.104, 10.621, 20.653], [-4.989, 6.87, 20.947], [1.499, 9.023, 20.95], [-2.675, 8.258, 21.28], [-0.524, 1.76, 21.289], [-4.897, 4.201, 21.42], [1.564, 6.354, 21.414], [-1.151, 6.076, 21.759], [-7.64, 3.918, 21.759], [-3.814, 2.05, 22.066], [-5.985, 8.546, 22.062], [-3.366, 6.01, 22.198], [3.11, 8.152, 22.214], [-1.734, 10.597, 22.411], [0.425, 4.123, 22.426]]}}, {"contact_face": "(100)", "contact_strains_percent": [1.0, -2.8], "area_angstrom2": 93.5, "formula": "Co32Si32Te42V34Zn35", "electron_barrier_eV": 1.07, "hole_barrier_eV": 0.89, "interface_energy_J_per_m2": 2.02, "rough_electron_barriers_at_the_semiconductors_upper_and_lower_faces_from_the_field_in_its_middle_eV": [1.31, 0.83], "k_mesh": [4, 4, 1], "largest_force_eV_per_angstrom": 0.123, "relaxation_settled": true, "thickest_mixed_layer_angstrom": 0.0, "contact_atoms": 98, "contact_atoms_over_3.6_angstrom_from_the_semiconductors": 65, "structure_from_the_learned_potential": {"lattice_angstrom": [[4.324, 8.647, 0.0], [-8.647, 4.324, 0.0], [5.558, 1.959, 36.721]], "species": ["V", "V", "V", "V", "V", "V", "V", "V", "Co", "Co", "Co", "Co", "Si", "Si", "Si", "Si", "Si", "Si", "Si", "Si", "Co", "Co", "Co", "Co", "V", "V", "V", "V", "V", "Te", "Te", "Te", "Te", "Te", "Te", "Zn", "Zn", "Zn", "Zn", "Zn", "Te", "Te", "Te", "Te", "Te", "Zn", "Zn", "Zn", "Zn", "Zn", "Te", "Te", "Te", "Te", "Te", "Zn", "Zn", "Zn", "Zn", "Zn", "Te", "Te", "Te", "Te", "Te", "Zn", "Zn", "Zn", "Zn", "Zn", "Te", "Te", "Te", "Te", "Te", "Zn", "Zn", "Zn", "Zn", "Zn", "Te", "Te", "Te", "Te", "Te", "Zn", "Zn", "Zn", "Zn", "Zn", "Te", "Te", "Te", "Te", "Te", "Zn", "Zn", "Zn", "Zn", "Te", "Te", "Te", "Te", "Te", "Te", "Zn", "V", "V", "V", "V", "V", "Co", "Co", "Co", "Co", "Si", "Si", "Si", "Si", "Si", "Si", "Si", "Si", "Co", "Co", "Co", "Co", "V", "V", "V", "V", "V", "V", "V", "V", "Co", "Co", "Co", "Co", "Si", "Si", "Si", "Si", "Si", "Si", "Si", "Si", "Co", "Co", "Co", "Co", "V", "V", "V", "V", "V", "V", "V", "V", "Co", "Co", "Co", "Co", "Si", "Si", "Si", "Si", "Si", "Si", "Si", "Si", "Co", "Co", "Co", "Co"], "cartesian_positions_angstrom": [[-3.701, 8.91, -14.817], [1.626, 3.589, -14.712], [-0.556, 9.988, -14.717], [-1.71, 2.434, -14.658], [-2.892, 11.621, -14.452], [2.585, 6.323, -14.462], [-0.75, 5.186, -14.431], [-4.004, 4.121, -14.409], [-1.498, 7.59, -13.757], [0.602, 1.343, -13.703], [1.653, 8.859, -13.69], [-4.939, 6.63, -13.704], [0.558, 7.004, -13.212], [-6.084, 4.784, -13.192], [3.76, 8.261, -13.142], [-2.939, 6.052, -13.108], [-5.286, 8.757, -12.983], [-0.148, 3.289, -12.894], [-2.184, 9.432, -12.862], [-3.648, 2.262, -12.778], [-4.039, 10.537, -12.684], [-2.205, 3.975, -12.544], [1.226, 4.972, -12.442], [-1.47, 11.432, -12.307], [-6.601, 6.921, -12.03], [-1.559, 1.54, -11.843], [-0.051, 8.811, -11.748], [-0.912, 5.796, -11.698], [2.469, 6.856, -11.616], [-3.759, 10.717, -10.328], [-6.117, 4.79, -10.329], [-1.832, 7.747, -10.047], [-2.074, 3.799, -10.048], [1.93, 4.495, -10.021], [2.031, 8.69, -9.762], [-4.296, 8.683, -8.554], [-8.372, 4.303, -8.567], [-4.212, 4.374, -8.546], [-0.079, 4.289, -8.365], [-0.144, 8.631, -8.26], [-0.047, 10.875, -6.93], [-4.301, 6.523, -6.972], [-4.324, 10.828, -6.846], [0.033, 2.1, -6.92], [0.001, 6.431, -6.826], [2.162, 6.486, -5.35], [-2.162, 2.162, -5.35], [-2.162, 6.486, -5.35], [-2.162, 10.809, -5.35], [-6.486, 6.486, -5.35], [2.162, 8.647, -3.822], [-2.162, 4.324, -3.822], [-2.162, 8.647, -3.822], [-6.486, 4.324, -3.822], [-6.486, 8.647, -3.822], [-4.324, 8.647, -2.293], [0.0, 0.0, -2.293], [0.0, 4.324, -2.293], [0.0, 8.647, -2.293], [-4.324, 4.324, -2.293], [-4.324, 10.809, -0.764], [0.0, 2.162, -0.764], [0.0, 6.486, -0.764], [0.0, 10.809, -0.764], [-4.324, 6.486, -0.764], [-2.162, 6.486, 0.764], [-2.162, 10.809, 0.764], [-6.486, 6.486, 0.764], [2.162, 6.486, 0.764], [-2.162, 2.162, 0.764], [-2.162, 8.647, 2.293], [-6.486, 4.324, 2.293], [-6.486, 8.647, 2.293], [2.162, 8.647, 2.293], [-2.162, 4.324, 2.293], [0.0, 4.324, 3.822], [0.0, 8.647, 3.822], [-4.324, 4.324, 3.822], [-4.324, 8.647, 3.822], [-8.647, 4.324, 3.822], [0.0, 6.486, 5.35], [0.0, 10.809, 5.35], [-4.324, 6.486, 5.35], [-4.324, 10.809, 5.35], [0.0, 2.162, 5.35], [-6.49, 6.419, 6.896], [2.174, 6.605, 6.907], [-2.152, 2.026, 6.876], [-2.157, 6.441, 6.829], [-2.178, 10.957, 6.856], [-2.282, 8.662, 8.266], [-6.714, 4.349, 8.488], [-2.081, 4.261, 8.38], [2.315, 8.657, 8.545], [-6.468, 8.673, 8.412], [-0.034, 8.758, 9.531], [-4.42, 4.225, 9.538], [0.039, 4.425, 9.959], [-4.354, 8.373, 9.917], [-0.336, 6.832, 11.337], [-4.369, 2.208, 11.368], [-3.998, 6.13, 11.435], [-3.376, 10.048, 11.714], [0.783, 3.136, 12.115], [3.123, 8.398, 12.529], [-2.141, 2.223, 12.591], [-1.247, 8.923, 13.098], [-4.618, 8.087, 13.242], [-1.996, 6.142, 13.354], [1.091, 7.072, 13.499], [-5.081, 4.962, 13.599], [-4.457, 2.497, 13.936], [1.901, 4.517, 13.967], [-0.842, 3.48, 14.049], [-3.311, 9.923, 14.183], [-2.958, 4.101, 14.39], [-5.385, 10.546, 14.446], [-2.188, 11.785, 14.454], [-0.043, 5.372, 14.663], [0.603, 9.154, 14.703], [-0.385, 1.414, 14.726], [-6.025, 6.87, 14.782], [-2.682, 7.917, 14.84], [2.622, 8.326, 15.194], [-3.913, 6.143, 15.282], [-0.628, 7.388, 15.351], [-7.065, 5.07, 15.359], [-1.453, 9.835, 15.993], [-2.489, 2.25, 15.994], [-4.769, 8.672, 16.045], [0.67, 3.334, 16.074], [-4.817, 3.881, 16.251], [-3.845, 11.447, 16.29], [1.602, 6.052, 16.328], [-1.706, 4.985, 16.346], [-5.772, 6.462, 17.022], [-0.328, 1.036, 16.985], [-2.521, 7.544, 17.052], [0.758, 8.639, 16.965], [-3.741, 5.774, 17.535], [-6.933, 4.637, 17.536], [-0.466, 6.859, 17.532], [2.768, 7.93, 17.493], [-6.445, 8.465, 17.824], [-1.014, 3.04, 17.801], [-3.19, 9.548, 17.775], [0.092, 10.627, 17.762], [-3.043, 3.761, 18.28], [-1.954, 11.295, 18.289], [0.171, 4.843, 18.313], [-5.224, 10.243, 18.303], [-4.37, 7.703, 19.018], [1.05, 2.259, 18.994], [-1.123, 8.787, 18.996], [-2.194, 1.188, 18.997], [-5.238, 4.939, 19.308], [-4.17, 12.472, 19.286], [-2.007, 6.052, 19.314], [1.242, 7.11, 19.297], [2.071, 4.543, 20.032], [-1.14, 3.453, 20.01], [-3.333, 9.976, 20.001], [-4.381, 2.394, 19.985], [-3.169, 4.179, 20.481], [-2.091, 11.73, 20.516], [0.05, 5.254, 20.526], [-5.369, 10.637, 20.535], [-5.886, 6.862, 20.79], [-0.449, 1.413, 20.758], [-2.672, 8.002, 20.796], [0.579, 9.028, 20.772], [-3.834, 6.188, 21.312], [-7.061, 5.072, 21.287], [-0.649, 7.259, 21.29], [2.606, 8.315, 21.311]]}, "structure_relaxed_in_r2scan": {"lattice_angstrom": [[4.324, 8.647, 0.0], [-8.647, 4.324, 0.0], [5.563, 1.953, 36.741]], "species": ["V", "V", "V", "V", "V", "V", "V", "V", "Co", "Co", "Co", "Co", "Si", "Si", "Si", "Si", "Si", "Si", "Si", "Si", "Co", "Co", "Co", "Co", "V", "V", "V", "V", "V", "Te", "Te", "Te", "Te", "Te", "Te", "Zn", "Zn", "Zn", "Zn", "Zn", "Te", "Te", "Te", "Te", "Te", "Zn", "Zn", "Zn", "Zn", "Zn", "Te", "Te", "Te", "Te", "Te", "Zn", "Zn", "Zn", "Zn", "Zn", "Te", "Te", "Te", "Te", "Te", "Zn", "Zn", "Zn", "Zn", "Zn", "Te", "Te", "Te", "Te", "Te", "Zn", "Zn", "Zn", "Zn", "Zn", "Te", "Te", "Te", "Te", "Te", "Zn", "Zn", "Zn", "Zn", "Zn", "Te", "Te", "Te", "Te", "Te", "Zn", "Zn", "Zn", "Zn", "Te", "Te", "Te", "Te", "Te", "Te", "Zn", "V", "V", "V", "V", "V", "Co", "Co", "Co", "Co", "Si", "Si", "Si", "Si", "Si", "Si", "Si", "Si", "Co", "Co", "Co", "Co", "V", "V", "V", "V", "V", "V", "V", "V", "Co", "Co", "Co", "Co", "Si", "Si", "Si", "Si", "Si", "Si", "Si", "Si", "Co", "Co", "Co", "Co", "V", "V", "V", "V", "V", "V", "V", "V", "Co", "Co", "Co", "Co", "Si", "Si", "Si", "Si", "Si", "Si", "Si", "Si", "Co", "Co", "Co", "Co"], "cartesian_positions_angstrom": [[-3.683, 8.91, -14.826], [1.638, 3.593, -14.723], [-0.56, 9.975, -14.732], [-1.704, 2.424, -14.648], [-2.888, 11.604, -14.474], [2.601, 6.332, -14.462], [-0.769, 5.19, -14.434], [-4.017, 4.112, -14.426], [-1.502, 7.584, -13.769], [0.616, 1.354, -13.712], [1.633, 8.85, -13.728], [-4.969, 6.631, -13.673], [0.558, 6.993, -13.245], [-6.097, 4.761, -13.184], [3.749, 8.298, -13.154], [-2.947, 6.028, -13.136], [-5.258, 8.78, -12.986], [-0.136, 3.284, -12.872], [-2.192, 9.427, -12.866], [-3.624, 2.236, -12.802], [-4.038, 10.571, -12.685], [-2.193, 3.961, -12.531], [1.251, 4.962, -12.466], [-1.421, 11.408, -12.377], [-6.577, 6.913, -12.03], [-1.554, 1.545, -11.794], [-0.013, 8.808, -11.738], [-0.926, 5.81, -11.731], [2.428, 6.928, -11.648], [-3.763, 10.794, -10.355], [-6.062, 4.846, -10.327], [-1.87, 7.744, -10.081], [-2.063, 3.836, -10.02], [1.93, 4.485, -10.03], [2.025, 8.708, -9.74], [-4.28, 8.736, -8.587], [-8.323, 4.288, -8.575], [-4.177, 4.405, -8.516], [-0.046, 4.262, -8.357], [-0.196, 8.617, -8.27], [-0.054, 10.87, -6.93], [-4.301, 6.559, -6.967], [-4.321, 10.828, -6.829], [0.035, 2.079, -6.91], [-0.001, 6.421, -6.825], [2.162, 6.486, -5.35], [-2.162, 2.162, -5.35], [-2.162, 6.486, -5.35], [-2.162, 10.809, -5.35], [-6.486, 6.486, -5.35], [2.162, 8.647, -3.822], [-2.162, 4.324, -3.822], [-2.162, 8.647, -3.822], [-6.486, 4.324, -3.822], [-6.486, 8.647, -3.822], [-4.324, 8.647, -2.293], [0.0, 0.0, -2.293], [0.0, 4.324, -2.293], [0.0, 8.647, -2.293], [-4.324, 4.324, -2.293], [-4.324, 10.809, -0.764], [0.0, 2.162, -0.764], [0.0, 6.486, -0.764], [0.0, 10.809, -0.764], [-4.324, 6.486, -0.764], [-2.162, 6.486, 0.764], [-2.162, 10.809, 0.764], [-6.486, 6.486, 0.764], [2.162, 6.486, 0.764], [-2.162, 2.162, 0.764], [-2.162, 8.647, 2.293], [-6.486, 4.324, 2.293], [-6.486, 8.647, 2.293], [2.162, 8.647, 2.293], [-2.162, 4.324, 2.293], [0.0, 4.324, 3.822], [0.0, 8.647, 3.822], [-4.324, 4.324, 3.822], [-4.324, 8.647, 3.822], [-8.647, 4.324, 3.822], [0.0, 6.486, 5.35], [0.0, 10.809, 5.35], [-4.324, 6.486, 5.35], [-4.324, 10.809, 5.35], [0.0, 2.162, 5.35], [-6.486, 6.414, 6.904], [2.167, 6.619, 6.918], [-2.155, 2.03, 6.883], [-2.154, 6.45, 6.849], [-2.176, 10.978, 6.862], [-2.29, 8.682, 8.267], [-6.718, 4.356, 8.496], [-2.075, 4.267, 8.378], [2.294, 8.671, 8.548], [-6.495, 8.68, 8.399], [-0.055, 8.814, 9.565], [-4.41, 4.215, 9.527], [0.035, 4.434, 9.997], [-4.391, 8.425, 9.908], [-0.308, 6.834, 11.296], [-4.358, 2.254, 11.387], [-4.016, 6.154, 11.412], [-3.327, 9.986, 11.763], [0.801, 3.116, 12.112], [3.118, 8.434, 12.559], [-2.116, 2.315, 12.546], [-1.227, 8.846, 13.105], [-4.59, 8.063, 13.261], [-1.994, 6.153, 13.292], [1.103, 7.093, 13.46], [-5.042, 4.939, 13.532], [-4.46, 2.512, 13.989], [1.888, 4.454, 13.986], [-0.803, 3.436, 14.089], [-3.312, 9.95, 14.234], [-2.926, 4.112, 14.4], [-5.412, 10.513, 14.444], [-2.198, 11.806, 14.442], [-0.052, 5.379, 14.577], [0.609, 9.146, 14.699], [-0.362, 1.367, 14.748], [-6.004, 6.814, 14.757], [-2.677, 7.905, 14.849], [2.617, 8.307, 15.209], [-3.898, 6.123, 15.291], [-0.627, 7.365, 15.368], [-7.039, 5.052, 15.39], [-1.453, 9.826, 15.973], [-2.472, 2.226, 15.998], [-4.772, 8.638, 16.034], [0.684, 3.319, 16.055], [-4.83, 3.883, 16.261], [-3.836, 11.469, 16.286], [1.57, 6.04, 16.312], [-1.662, 4.992, 16.352], [-5.738, 6.458, 17.029], [-0.324, 1.016, 17.0], [-2.526, 7.534, 17.055], [0.755, 8.633, 16.968], [-3.719, 5.751, 17.54], [-6.928, 4.646, 17.564], [-0.47, 6.865, 17.549], [2.759, 7.911, 17.502], [-6.436, 8.462, 17.818], [-1.001, 3.025, 17.801], [-3.185, 9.552, 17.768], [0.086, 10.617, 17.763], [-3.028, 3.738, 18.283], [-1.946, 11.297, 18.305], [0.178, 4.83, 18.312], [-5.218, 10.235, 18.308], [-4.351, 7.697, 19.011], [1.067, 2.268, 19.002], [-1.123, 8.786, 19.012], [-2.2, 1.175, 19.0], [-5.225, 4.927, 19.319], [-4.163, 12.444, 19.288], [-2.001, 6.04, 19.326], [1.245, 7.096, 19.311], [2.074, 4.533, 20.031], [-1.131, 3.435, 20.004], [-3.321, 9.961, 20.009], [-4.375, 2.378, 20.0], [-3.162, 4.161, 20.486], [-2.086, 11.723, 20.531], [0.053, 5.236, 20.526], [-5.361, 10.614, 20.548], [-5.875, 6.859, 20.786], [-0.441, 1.396, 20.75], [-2.664, 7.986, 20.807], [0.594, 9.011, 20.794], [-3.835, 6.176, 21.319], [-7.055, 5.066, 21.286], [-0.633, 7.244, 21.314], [2.624, 8.303, 21.32]]}}, {"contact_face": "(001)", "contact_strains_percent": [4.3, 3.2], "area_angstrom2": 112.2, "formula": "Co50Si50Te56V50Zn47", "electron_barrier_eV": 1.24, "hole_barrier_eV": 0.72, "interface_energy_J_per_m2": 1.85, "rough_electron_barriers_at_the_semiconductors_upper_and_lower_faces_from_the_field_in_its_middle_eV": [1.61, 0.88], "k_mesh": [4, 2, 1], "largest_force_eV_per_angstrom": 0.094, "relaxation_settled": true, "thickest_mixed_layer_angstrom": 0.0, "contact_atoms": 150, "contact_atoms_over_3.6_angstrom_from_the_semiconductors": 117, "structure_from_the_learned_potential": {"lattice_angstrom": [[4.324, 4.324, 0.0], [-12.971, 12.971, 0.0], [-3.556, 2.663, 43.495]], "species": ["V", "V", "V", "V", "V", "V", "V", "V", "V", "V", "Si", "Si", "Si", "Si", "Si", "Co", "Co", "Co", "Co", "Co", "Co", "Co", "Co", "Co", "Co", "Si", "Si", "Si", "Si", "Si", "V", "V", "V", "V", "V", "Te", "Te", "Te", "Te", "Te", "Te", "Te", "Zn", "Zn", "Zn", "Zn", "Zn", "Zn", "Te", "Te", "Te", "Te", "Te", "Te", "Zn", "Zn", "Zn", "Zn", "Zn", "Zn", "Te", "Te", "Te", "Te", "Te", "Te", "Zn", "Zn", "Zn", "Zn", "Zn", "Zn", "Te", "Te", "Te", "Te", "Te", "Te", "Zn", "Zn", "Zn", "Zn", "Zn", "Zn", "Te", "Te", "Te", "Te", "Te", "Te", "Zn", "Zn", "Zn", "Zn", "Zn", "Zn", "Te", "Te", "Te", "Te", "Te", "Te", "Zn", "Zn", "Zn", "Zn", "Zn", "Zn", "Te", "Te", "Te", "Te", "Te", "Te", "Zn", "Zn", "Zn", "Zn", "Zn", "Zn", "Te", "Te", "Te", "Te", "Te", "Te", "Zn", "Zn", "Zn", "Zn", "Te", "Te", "Te", "Zn", "Te", "Te", "Te", "Te", "V", "V", "V", "V", "V", "Si", "Si", "Si", "Si", "Si", "Co", "Co", "Co", "Co", "Co", "Co", "Co", "Co", "Co", "Co", "Si", "Si", "Si", "Si", "Si", "V", "V", "V", "V", "V", "V", "V", "V", "V", "V", "Si", "Si", "Si", "Si", "Si", "Co", "Co", "Co", "Co", "Co", "Co", "Co", "Co", "Co", "Co", "Si", "Si", "Si", "Si", "Si", "V", "V", "V", "V", "V", "V", "V", "V", "V", "V", "Si", "Si", "Si", "Si", "Si", "Co", "Co", "Co", "Co", "Co", "Co", "Co", "Co", "Co", "Co", "Si", "Si", "Si", "Si", "Si", "V", "V", "V", "V", "V", "V", "V", "V", "V", "V", "Si", "Si", "Si", "Si", "Si", "Co", "Co", "Co", "Co", "Co", "Co", "Co", "Co", "Co", "Co", "Si", "Si", "Si", "Si", "Si"], "cartesian_positions_angstrom": [[-7.874, 8.324, -18.246], [-10.516, 10.958, -18.232], [-0.101, 0.55, -18.196], [-5.291, 5.766, -18.182], [-2.685, 3.165, -18.174], [-8.352, 13.108, -17.291], [-5.726, 10.525, -17.288], [-3.084, 7.915, -17.241], [-0.512, 5.354, -17.199], [2.084, 2.736, -17.175], [-8.31, 10.547, -16.981], [-0.466, 2.708, -16.929], [-3.085, 5.398, -16.862], [-5.629, 7.966, -16.859], [-10.916, 13.172, -16.859], [-0.376, 8.148, -16.499], [-8.159, 15.876, -16.519], [-2.948, 10.697, -16.515], [-5.552, 13.229, -16.508], [2.224, 5.468, -16.42], [-7.353, 8.909, -15.858], [-2.039, 3.756, -15.796], [-9.931, 11.491, -15.803], [-4.714, 6.326, -15.668], [0.414, 1.15, -15.624], [0.652, 6.602, -15.386], [-7.118, 14.254, -15.387], [-4.559, 11.646, -15.331], [-1.999, 9.114, -15.304], [3.213, 3.827, -15.241], [-7.243, 11.712, -15.135], [0.457, 4.019, -15.082], [-2.022, 6.672, -15.046], [-9.496, 14.089, -15.048], [-4.529, 9.073, -14.883], [-6.922, 9.523, -13.575], [-9.362, 11.95, -13.454], [-4.25, 6.844, -13.269], [0.041, 2.072, -13.246], [-0.024, 5.864, -13.004], [-9.004, 15.555, -12.847], [-3.964, 10.758, -12.776], [-2.081, 2.08, -11.63], [-2.21, 6.464, -11.568], [-6.692, 15.327, -11.564], [-6.119, 6.472, -11.379], [1.909, 2.176, -11.357], [-6.062, 10.758, -11.249], [-6.508, 13.064, -10.087], [-2.199, 4.272, -10.082], [-2.067, 8.58, -9.981], [2.093, 4.38, -9.898], [-10.889, 13.008, -9.857], [-6.392, 8.598, -9.816], [-8.643, 12.994, -8.439], [-4.364, 12.997, -8.432], [-0.081, 4.353, -8.425], [-4.264, 4.268, -8.407], [4.247, 4.334, -8.345], [-4.211, 8.632, -8.339], [-8.642, 10.828, -6.916], [-8.651, 15.124, -6.881], [-4.301, 6.442, -6.893], [-4.316, 10.83, -6.901], [-0.019, 2.198, -6.888], [-0.01, 6.475, -6.873], [-2.162, 10.809, -5.35], [-6.486, 10.809, -5.35], [2.162, 6.486, -5.35], [-2.162, 6.486, -5.35], [-6.486, 15.133, -5.35], [2.162, 2.162, -5.35], [-6.486, 8.647, -3.822], [-6.486, 12.971, -3.822], [-2.162, 4.324, -3.822], [-2.162, 8.647, -3.822], [-10.809, 12.971, -3.822], [2.162, 4.324, -3.822], [0.0, 8.647, -2.293], [-4.324, 8.647, -2.293], [4.324, 4.324, -2.293], [0.0, 4.324, -2.293], [-4.324, 12.971, -2.293], [-8.647, 12.971, -2.293], [-4.324, 6.486, -0.764], [-4.324, 10.809, -0.764], [0.0, 2.162, -0.764], [0.0, 6.486, -0.764], [-8.647, 10.809, -0.764], [-8.647, 15.133, -0.764], [2.162, 6.486, 0.764], [-2.162, 6.486, 0.764], [-6.486, 15.133, 0.764], [2.162, 2.162, 0.764], [-2.162, 10.809, 0.764], [-6.486, 10.809, 0.764], [-2.162, 4.324, 2.293], [-2.162, 8.647, 2.293], [-10.809, 12.971, 2.293], [2.162, 4.324, 2.293], [-6.486, 8.647, 2.293], [-6.486, 12.971, 2.293], [4.324, 4.324, 3.822], [0.0, 4.324, 3.822], [-4.324, 12.971, 3.822], [-8.647, 12.971, 3.822], [0.0, 8.647, 3.822], [-4.324, 8.647, 3.822], [0.0, 2.162, 5.35], [0.0, 6.486, 5.35], [-8.647, 10.809, 5.35], [-8.647, 15.133, 5.35], [-4.324, 6.486, 5.35], [-4.324, 10.809, 5.35], [-6.504, 15.193, 6.895], [2.152, 1.971, 6.856], [-2.138, 10.749, 6.971], [-6.463, 10.913, 6.945], [2.171, 6.464, 6.779], [-2.164, 6.573, 6.852], [2.137, 4.266, 8.183], [-2.168, 4.307, 8.237], [-6.754, 13.065, 8.432], [-2.21, 8.593, 8.508], [-10.749, 12.935, 8.533], [-6.432, 8.717, 8.663], [-8.841, 9.11, 9.561], [0.021, 4.351, 9.648], [-8.723, 17.164, 9.696], [0.048, 8.358, 9.799], [-0.23, 2.2, 11.068], [-8.568, 11.401, 11.228], [-3.446, 6.183, 11.251], [-5.597, 8.982, 11.265], [0.237, 6.204, 11.497], [-9.443, 15.304, 11.556], [-5.166, 12.072, 11.967], [-2.648, 9.55, 11.965], [-9.374, 13.182, 13.206], [1.346, 2.488, 13.179], [-6.811, 10.636, 13.306], [-1.649, 5.544, 13.261], [-4.108, 7.909, 13.309], [-1.417, 2.787, 13.391], [-6.597, 8.112, 13.475], [-9.336, 10.569, 13.526], [-11.852, 13.085, 13.512], [-4.171, 5.361, 13.575], [-3.874, 10.829, 13.789], [-1.453, 8.185, 13.851], [1.214, 5.617, 13.816], [-6.468, 13.247, 13.887], [-9.098, 15.893, 13.934], [-3.058, 3.79, 14.592], [-8.275, 8.971, 14.679], [-0.497, 1.177, 14.646], [-5.742, 6.422, 14.694], [-10.884, 11.522, 14.705], [2.203, 3.943, 14.996], [-8.142, 14.24, 15.058], [-0.364, 6.562, 15.069], [-3.007, 9.151, 15.131], [-5.532, 11.676, 15.149], [-0.34, 3.955, 15.327], [-8.115, 11.705, 15.411], [-2.929, 6.562, 15.394], [-10.708, 14.324, 15.425], [-5.516, 9.166, 15.459], [-0.78, 8.716, 16.363], [1.827, 6.114, 16.339], [-5.96, 13.881, 16.395], [-8.554, 16.493, 16.363], [-3.373, 11.31, 16.417], [-7.744, 9.515, 16.777], [-10.338, 12.103, 16.778], [0.035, 1.75, 16.727], [-2.549, 4.333, 16.706], [-5.15, 6.933, 16.777], [-6.155, 11.107, 17.207], [-8.746, 13.699, 17.165], [1.629, 3.338, 17.116], [-0.96, 5.93, 17.138], [-3.561, 8.526, 17.196], [-8.656, 11.196, 17.952], [-11.262, 13.8, 17.932], [-0.872, 3.433, 17.902], [-3.46, 6.006, 17.93], [-6.058, 8.611, 17.962], [-7.066, 12.798, 18.359], [-9.665, 15.396, 18.318], [0.726, 5.022, 18.314], [-1.863, 7.606, 18.337], [-4.464, 10.203, 18.376], [-4.519, 12.739, 18.748], [-7.125, 15.331, 18.733], [3.258, 4.967, 18.7], [0.676, 7.566, 18.696], [-1.922, 10.147, 18.742], [-6.684, 10.576, 19.683], [-9.288, 13.177, 19.655], [1.093, 2.804, 19.632], [-1.487, 5.395, 19.65], [-4.079, 7.978, 19.678], [-9.217, 10.64, 20.052], [-11.822, 13.239, 20.032], [-1.44, 2.864, 20.013], [-4.024, 5.446, 20.036], [-6.615, 8.041, 20.064], [-6.486, 13.367, 20.451], [-9.091, 15.965, 20.424], [1.284, 5.594, 20.422], [-1.299, 8.179, 20.443], [-3.886, 10.77, 20.466], [-8.31, 8.948, 21.236], [-10.916, 11.547, 21.211], [-0.543, 1.175, 21.202], [-3.127, 3.756, 21.214], [-5.71, 6.348, 21.238], [-5.577, 11.679, 21.636], [-8.182, 14.276, 21.616], [2.188, 3.905, 21.602], [-0.4, 6.492, 21.631], [-2.98, 9.08, 21.646], [-8.112, 11.737, 22.016], [-10.719, 14.339, 21.991], [-0.351, 3.957, 21.998], [-2.935, 6.545, 22.011], [-5.516, 9.14, 22.03], [-5.958, 13.898, 22.941], [-8.56, 16.499, 22.918], [1.808, 6.114, 22.934], [-0.781, 8.698, 22.965], [-3.354, 11.307, 22.952], [-7.742, 9.519, 23.339], [-10.335, 12.108, 23.305], [0.02, 1.744, 23.306], [-2.569, 4.324, 23.321], [-5.145, 6.924, 23.343], [-6.146, 11.11, 23.733], [-8.751, 13.703, 23.717], [1.615, 3.335, 23.699], [-0.987, 5.924, 23.735], [-3.544, 8.515, 23.751], [-8.655, 11.209, 24.517], [-11.249, 13.8, 24.457], [-0.893, 3.414, 24.514], [-3.463, 6.012, 24.513], [-6.057, 8.615, 24.527], [-7.058, 12.791, 24.9], [-9.66, 15.402, 24.881], [0.694, 5.013, 24.894], [-1.868, 7.6, 24.958], [-4.452, 10.214, 24.909]]}, "structure_relaxed_in_r2scan": {"lattice_angstrom": [[4.324, 4.324, 0.0], [-12.971, 12.971, 0.0], [-3.532, 2.699, 43.555]], "species": ["V", "V", "V", "V", "V", "V", "V", "V", "V", "V", "Si", "Si", "Si", "Si", "Si", "Co", "Co", "Co", "Co", "Co", "Co", "Co", "Co", "Co", "Co", "Si", "Si", "Si", "Si", "Si", "V", "V", "V", "V", "V", "Te", "Te", "Te", "Te", "Te", "Te", "Te", "Zn", "Zn", "Zn", "Zn", "Zn", "Zn", "Te", "Te", "Te", "Te", "Te", "Te", "Zn", "Zn", "Zn", "Zn", "Zn", "Zn", "Te", "Te", "Te", "Te", "Te", "Te", "Zn", "Zn", "Zn", "Zn", "Zn", "Zn", "Te", "Te", "Te", "Te", "Te", "Te", "Zn", "Zn", "Zn", "Zn", "Zn", "Zn", "Te", "Te", "Te", "Te", "Te", "Te", "Zn", "Zn", "Zn", "Zn", "Zn", "Zn", "Te", "Te", "Te", "Te", "Te", "Te", "Zn", "Zn", "Zn", "Zn", "Zn", "Zn", "Te", "Te", "Te", "Te", "Te", "Te", "Zn", "Zn", "Zn", "Zn", "Zn", "Zn", "Te", "Te", "Te", "Te", "Te", "Te", "Zn", "Zn", "Zn", "Zn", "Te", "Te", "Te", "Zn", "Te", "Te", "Te", "Te", "V", "V", "V", "V", "V", "Si", "Si", "Si", "Si", "Si", "Co", "Co", "Co", "Co", "Co", "Co", "Co", "Co", "Co", "Co", "Si", "Si", "Si", "Si", "Si", "V", "V", "V", "V", "V", "V", "V", "V", "V", "V", "Si", "Si", "Si", "Si", "Si", "Co", "Co", "Co", "Co", "Co", "Co", "Co", "Co", "Co", "Co", "Si", "Si", "Si", "Si", "Si", "V", "V", "V", "V", "V", "V", "V", "V", "V", "V", "Si", "Si", "Si", "Si", "Si", "Co", "Co", "Co", "Co", "Co", "Co", "Co", "Co", "Co", "Co", "Si", "Si", "Si", "Si", "Si", "V", "V", "V", "V", "V", "V", "V", "V", "V", "V", "Si", "Si", "Si", "Si", "Si", "Co", "Co", "Co", "Co", "Co", "Co", "Co", "Co", "Co", "Co", "Si", "Si", "Si", "Si", "Si"], "cartesian_positions_angstrom": [[-7.867, 8.273, -18.237], [-10.545, 10.951, -18.233], [-0.118, 0.536, -18.192], [-5.326, 5.752, -18.162], [-2.712, 3.134, -18.202], [-8.375, 13.123, -17.297], [-5.752, 10.523, -17.276], [-3.055, 7.859, -17.221], [-0.527, 5.323, -17.252], [2.088, 2.696, -17.214], [-8.329, 10.523, -17.02], [-0.506, 2.696, -16.951], [-3.093, 5.325, -16.89], [-5.638, 7.953, -16.883], [-10.938, 13.164, -16.88], [-0.403, 8.132, -16.528], [-8.138, 15.863, -16.574], [-2.958, 10.682, -16.523], [-5.565, 13.222, -16.509], [2.186, 5.436, -16.42], [-7.355, 8.91, -15.854], [-2.034, 3.728, -15.718], [-9.913, 11.506, -15.817], [-4.687, 6.333, -15.675], [0.422, 1.197, -15.623], [0.597, 6.585, -15.406], [-7.114, 14.276, -15.383], [-4.544, 11.657, -15.342], [-1.995, 9.133, -15.288], [3.259, 3.818, -15.31], [-7.218, 11.678, -15.166], [0.277, 4.081, -15.081], [-2.106, 6.705, -15.114], [-9.476, 14.072, -15.098], [-4.564, 9.053, -14.894], [-6.906, 9.542, -13.597], [-9.351, 11.964, -13.48], [-4.262, 6.833, -13.267], [0.07, 2.097, -13.248], [0.013, 5.959, -12.982], [-8.983, 15.598, -12.874], [-3.977, 10.766, -12.777], [-2.019, 2.076, -11.613], [-2.205, 6.462, -11.59], [-6.703, 15.337, -11.576], [-6.129, 6.469, -11.378], [1.949, 2.203, -11.367], [-6.04, 10.745, -11.198], [-6.508, 13.066, -10.083], [-2.187, 4.275, -10.075], [-2.076, 8.571, -9.976], [2.105, 4.385, -9.878], [-10.88, 13.019, -9.866], [-6.395, 8.584, -9.792], [-8.644, 12.998, -8.448], [-4.378, 12.997, -8.432], [-0.076, 4.36, -8.428], [-4.261, 4.258, -8.421], [4.261, 4.334, -8.346], [-4.207, 8.628, -8.336], [-8.642, 10.83, -6.913], [-8.648, 15.124, -6.875], [-4.298, 6.434, -6.889], [-4.316, 10.83, -6.894], [-0.018, 2.2, -6.882], [-0.01, 6.476, -6.864], [-2.162, 10.809, -5.35], [-6.486, 10.809, -5.35], [2.162, 6.486, -5.35], [-2.162, 6.486, -5.35], [-6.486, 15.133, -5.35], [2.162, 2.162, -5.35], [-6.486, 8.647, -3.822], [-6.486, 12.971, -3.822], [-2.162, 4.324, -3.822], [-2.162, 8.647, -3.822], [-10.809, 12.971, -3.822], [2.162, 4.324, -3.822], [0.0, 8.647, -2.293], [-4.324, 8.647, -2.293], [4.324, 4.324, -2.293], [0.0, 4.324, -2.293], [-4.324, 12.971, -2.293], [-8.647, 12.971, -2.293], [-4.324, 6.486, -0.764], [-4.324, 10.809, -0.764], [0.0, 2.162, -0.764], [0.0, 6.486, -0.764], [-8.647, 10.809, -0.764], [-8.647, 15.133, -0.764], [2.162, 6.486, 0.764], [-2.162, 6.486, 0.764], [-6.486, 15.133, 0.764], [2.162, 2.162, 0.764], [-2.162, 10.809, 0.764], [-6.486, 10.809, 0.764], [-2.162, 4.324, 2.293], [-2.162, 8.647, 2.293], [-10.809, 12.971, 2.293], [2.162, 4.324, 2.293], [-6.486, 8.647, 2.293], [-6.486, 12.971, 2.293], [4.324, 4.324, 3.822], [0.0, 4.324, 3.822], [-4.324, 12.971, 3.822], [-8.647, 12.971, 3.822], [0.0, 8.647, 3.822], [-4.324, 8.647, 3.822], [0.0, 2.162, 5.35], [0.0, 6.486, 5.35], [-8.647, 10.809, 5.35], [-8.647, 15.133, 5.35], [-4.324, 6.486, 5.35], [-4.324, 10.809, 5.35], [-6.504, 15.189, 6.898], [2.15, 1.959, 6.854], [-2.129, 10.726, 6.974], [-6.464, 10.922, 6.947], [2.174, 6.454, 6.783], [-2.164, 6.578, 6.852], [2.132, 4.249, 8.171], [-2.176, 4.306, 8.217], [-6.744, 13.062, 8.433], [-2.213, 8.585, 8.514], [-10.754, 12.932, 8.522], [-6.398, 8.712, 8.667], [-8.809, 9.04, 9.542], [0.01, 4.313, 9.63], [-8.74, 17.221, 9.682], [0.057, 8.292, 9.79], [-0.253, 2.212, 11.099], [-8.642, 11.361, 11.207], [-3.494, 6.181, 11.209], [-5.614, 8.931, 11.255], [0.238, 6.163, 11.456], [-9.372, 15.252, 11.53], [-5.206, 12.036, 11.948], [-2.692, 9.552, 11.956], [-9.344, 13.153, 13.169], [1.468, 2.402, 13.174], [-6.871, 10.657, 13.306], [-1.701, 5.678, 13.234], [-4.12, 7.902, 13.3], [-1.421, 2.765, 13.439], [-6.632, 8.109, 13.472], [-9.36, 10.548, 13.52], [-11.85, 13.046, 13.492], [-4.198, 5.374, 13.551], [-3.904, 10.83, 13.786], [-1.501, 8.192, 13.809], [1.146, 5.62, 13.805], [-6.487, 13.216, 13.852], [-9.123, 15.874, 13.917], [-3.065, 3.81, 14.578], [-8.281, 8.966, 14.715], [-0.486, 1.161, 14.663], [-5.764, 6.437, 14.709], [-10.888, 11.508, 14.731], [2.195, 3.957, 14.993], [-8.149, 14.224, 15.066], [-0.384, 6.592, 15.084], [-3.023, 9.162, 15.145], [-5.544, 11.678, 15.165], [-0.327, 3.971, 15.365], [-8.124, 11.678, 15.418], [-2.975, 6.574, 15.392], [-10.725, 14.338, 15.436], [-5.541, 9.146, 15.489], [-0.782, 8.747, 16.332], [1.835, 6.128, 16.321], [-5.964, 13.914, 16.368], [-8.538, 16.495, 16.327], [-3.366, 11.327, 16.411], [-7.753, 9.515, 16.817], [-10.329, 12.116, 16.801], [0.029, 1.748, 16.745], [-2.551, 4.343, 16.704], [-5.161, 6.94, 16.804], [-6.162, 11.107, 17.219], [-8.739, 13.705, 17.177], [1.628, 3.342, 17.117], [-0.964, 5.94, 17.141], [-3.568, 8.53, 17.206], [-8.64, 11.214, 17.987], [-11.25, 13.826, 17.952], [-0.865, 3.452, 17.921], [-3.45, 6.024, 17.943], [-6.053, 8.624, 18.002], [-7.049, 12.82, 18.365], [-9.645, 15.419, 18.317], [0.734, 5.041, 18.312], [-1.847, 7.633, 18.338], [-4.461, 10.217, 18.387], [-4.504, 12.741, 18.799], [-7.111, 15.346, 18.774], [3.261, 4.99, 18.732], [0.695, 7.576, 18.723], [-1.936, 10.174, 18.782], [-6.686, 10.595, 19.692], [-9.289, 13.193, 19.654], [1.104, 2.817, 19.624], [-1.483, 5.411, 19.646], [-4.069, 7.98, 19.676], [-9.21, 10.658, 20.089], [-11.814, 13.257, 20.058], [-1.425, 2.885, 20.044], [-4.018, 5.457, 20.055], [-6.604, 8.064, 20.111], [-6.478, 13.383, 20.472], [-9.082, 15.984, 20.44], [1.296, 5.611, 20.433], [-1.293, 8.193, 20.457], [-3.879, 10.788, 20.489], [-8.316, 8.955, 21.278], [-10.922, 11.552, 21.249], [-0.545, 1.181, 21.234], [-3.126, 3.766, 21.243], [-5.711, 6.349, 21.268], [-5.581, 11.684, 21.665], [-8.189, 14.277, 21.635], [2.18, 3.905, 21.619], [-0.401, 6.496, 21.643], [-2.986, 9.077, 21.658], [-8.104, 11.742, 22.069], [-10.711, 14.346, 22.031], [-0.352, 3.974, 22.042], [-2.935, 6.55, 22.05], [-5.516, 9.157, 22.085], [-5.973, 13.91, 22.965], [-8.558, 16.509, 22.918], [1.826, 6.122, 22.937], [-0.782, 8.705, 22.979], [-3.341, 11.304, 22.962], [-7.751, 9.517, 23.392], [-10.334, 12.116, 23.353], [0.032, 1.752, 23.347], [-2.571, 4.33, 23.361], [-5.143, 6.928, 23.381], [-6.145, 11.111, 23.766], [-8.743, 13.712, 23.747], [1.627, 3.344, 23.732], [-0.982, 5.936, 23.759], [-3.539, 8.517, 23.776], [-8.651, 11.22, 24.558], [-11.226, 13.823, 24.496], [-0.874, 3.438, 24.55], [-3.451, 6.031, 24.555], [-6.044, 8.627, 24.57], [-7.06, 12.788, 24.949], [-9.636, 15.424, 24.923], [0.713, 5.041, 24.906], [-1.853, 7.612, 24.996], [-4.439, 10.234, 24.934]]}}], "notes_on_the_results": {"notes": ["in cells 1, 2 and 3 the two interfaces together are rich in the semiconductor's anions, as the search could choose among a face's endings and add atoms; a real contact with fewer to draw on could have another barrier", "the search could add or remove atoms at the chemical potentials given, as if from a reservoir, and the interface energy includes what that gained; had the two crystals been their only source, with pure elements left over, the same cells would give 2.42 J/m², or less if those elements reacted in turn", "the calculated gap is 0.2 to 0.4 eV narrower than the measured one"]}, "run_times": ["structure search with the learned potential PET-MAD, 4 runs (175 to 253 atoms): 937 to 1,950 s each on 16 vCPUs (AMD EPYC).", "r²SCAN relaxation in our DFT code, 2 runs (175 to 190 atoms): 546 to 644 s each on 16 vCPUs (AMD EPYC).", "r²SCAN single point in our DFT code (190 atoms): 921 s on 60 vCPUs (AMD EPYC).", "r²SCAN single point in our DFT code, 2 runs (175 to 253 atoms): 265 to 321 s each on 60 vCPUs (AMD EPYC, Intel Xeon).", "r²SCAN relaxation in our DFT code (253 atoms): 425 s on 60 vCPUs (Intel Xeon)."]}